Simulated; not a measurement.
{"title": "A matched pair for the selective deposition of In₂O₃: InCp, with no inhibitor, on TiN(100) and on SiO₂", "precursor": "InCp [(cyclopentadienyl)indium]", "series": ["Selective deposition: each precursor, with no inhibitor, on two surfaces. The first is bare TiN(100), and the second is amorphous SiO₂ with 4.1 OH per nm²"], "method": "Plane-wave PAW DFT, on periodic slabs. Learned potentials quenched any glass and proposed the poses and paths, and r²SCAN+rVV10 refined the lowest, so it gives the structures, bond lengths and charges. The other functionals' energies are single points on those structures, with hybrids only where the slab has a gap. A lower pose or path may exist, and only a few sorts of first reaction were searched.", "known_errors": "Such calculations failed our test of whether they predict a measured selectivity. A kinetic rule, which we fixed beforehand, turned their energies into a call of growth on one surface, on the other, or with no selectivity. It was right for 22 of 50 published cases (44%), where always saying “no selectivity” is right for 25. Of the 25 selective cases it got 6 and had 3 backwards, and it called 9 of the other 25 selective. Where all the functionals agreed it was right for 19 of 38. On 24 further cases it got 11, as does that same guess. This tests the slabs, the energies and that rule together, and says nothing of any one energy's accuracy. The simpler comparisons of rates that are given here weren't tested themselves, and neither they nor the methods' agreement should be read as a forecast of whether or where a film grows. Each surface is one small, ideal patch, which is taken to stay as it is. A rate is that of the most reactive site that was found, however scarce, so a face with few such sites can seem as reactive as one with many. Steps, grain boundaries, dirt, later reactions, the precursor's decomposition in the gas and the growth of nuclei are left out, so a ratio of first steps' rates isn't a film's selectivity. This method's transition states missed our check against measurements: r²SCAN+rVV10 put 18 of 19, mostly of small molecules on silicon and metals, lower against the gas than experiments do, and was off by 0.38 eV on average (76% of their mean size, or 3.7 decades in a rate at 250 °C), and rev-vdW-DF2 by 0.30 eV (59%). A second check judged r²SCAN+rVV10's mean errors by pass marks that we fixed beforehand. Its measurements are mostly of small molecules, and its desorptions mostly of weakly bound ones, near 200 K. The 55 free-energy barriers to desorption from metals were 22% off, mostly too high, which passes, but is no better than guessing one value for all (rev-vdW-DF2 was 30% off, mostly too low, and misses). Without Au and Ag r²SCAN+rVV10's error is 32%, which would miss. The 31 on bare oxides and graphite were 18% off, which passes (rev-vdW-DF2 was 29% off, and misses). The 20 prefactors of desorption were 1.5 decades off, mostly too high, which only just passes, but is no better than guessing one value for all. The 16 free-energy barriers to a first reaction on metals were 26% off, mostly too low, which misses (rev-vdW-DF2 was 26% off, mostly too low, and misses). The 14 free-energy barriers to a layer's decomposition on metals were 51% off, mostly too high, which misses, and is no better than guessing one value for all (rev-vdW-DF2 was 50% off, and misses). The worst was four times too high, in a perfect layer that left its fragments no free site, and 3 more layers gave no value. The 10 chances that a precursor reacts at a collision were 4.2 decades off, too high in 8, which misses, and is no better than guessing one value for all (rev-vdW-DF2 was 4.0 decades off, too high in 8, and misses). About half of those references are our estimates from the dose that saturates a face, whereas the calculation is for its best site. The 12 chances that H₂ or CH₄ reacts at a collision with a metal were 1.6 decades off, too high in 12, which passes (rev-vdW-DF2 was 1.0 decades off, too high in 10, and passes). The 43 full layers' densities were 27% off, which misses. On metals the outcome was right for 42 of 43 molecules that react on heating, and 18 of 27 that leave whole, which misses. Another 5 of its slowest cases hadn't ended. No rate was checked for a precursor of Mo, Ru or Hf, on a native oxide, or for any precursor on a layer. The SiO₂ slab isn't in its lowest form. The values here count from the slab as it was prepared, unless they say otherwise.", "definitions": "Energies are electronic ones, in eV, with no zero-point term. A binding energy, a top and a reaction energy count from the surface and the molecule apart, and are negative where they lie lower. A reaction's top is its highest saddle, or what stands in for one, and its products may lie higher still. Its barrier is that top above the whole molecule's bound state, as it's given. No barrier was searched between that state and the gas or a path's start, so the desorption barrier is taken as the binding's size. A reaction's values are those of the site where its path was followed, and its product may lie lower at another. A table of the fastest reaction's rates takes each method's own fastest at each temperature. A star marks what is bound to the surface, and ·H a molecule or ligand that has taken up a hydrogen.", "rates": {"about": "Rates are by transition-state theory, from each named method's energies on r²SCAN+rVV10's structures, with a value for each temperature. The spread is the range of the methods' logarithms. rev-vdW-DF2 and optB88-vdW are close kin, so their agreement shows little. Gases are ideal, with their translation, rigid rotation, symmetry number and spin. Calculated vibrations are r²SCAN+rVV10's harmonic ones, of the whole molecule and of the surface's light atoms that it engages. A small imaginary one counts as real, and any under 50 cm⁻¹ is raised to that. Estimated vibrations come from a rule of ours, which turns a gas's rigid motions into soft vibrations and is fitted to calculated ones, so their prefactors are only typical ones. On 919 calculated states, most of them outside that fit, it misses the free energy's thermal part by 12% on average (about 13-fold in a rate at 280 °C), and by far more with bulky ligands, so it's shifted to match a like calculated state where there is one. Every site is taken to cover 0.2 nm², to match the calculated one, to ignore its neighbours and to trap each molecule that strikes it while it's empty. Desorption follows from that by detailed balance. “At once” marks a constant over kT/h, about 10¹³ s⁻¹, where this theory fails and no spread is given. A reaction's rate is how fast an unreacted site is converted for good, if that were its only reaction. A product can fall back until its by-product leaves, or until a further step uses it up, which is assumed to take a second. Only the time that a site spends unreacted is counted, so a rate can exceed that step's. An H atom that splits off an arriving molecule on a metal is assumed not to return. The rate includes the wait for a molecule, so it can't exceed the collisions, and methods that all reach that limit may still differ on the barrier. Tunnelling, other conformers and a weakly bound molecule's free gliding are left out, so the spread isn't the whole error. These are single steps on an ideal face, and not rates of growth.", "celsius": [150, 250, 350], "pressures_Pa": {"precursor": 10}}, "surfaces": {"TiN(100)": {"is": "bare TiN(100)", "work_function_eV": {"r²SCAN+rVV10": 2.79}}, "SiO₂": {"is": "amorphous SiO₂ with 4.1 OH per nm²", "note": "This is one patch of 1.5 nm² of one glass, whose sites differ from each other and from other patches'. It has strained small rings, and hollows about 5 Å deep.", "its_form_here": "These are the values of another form of the surface, 0.02 eV below the prepared one in r²SCAN+rVV10, to which it relaxed once a molecule was taken off.", "slab's_band_edges_from_the_vacuum_eV": {"r²SCAN+rVV10": {"highest_filled": -7.92, "lowest_empty": -1.73}, "HSE06-D3(BJ)": {"highest_filled": -8.86, "lowest_empty": -1.55}}}}, "precursor_on_the_clean_surfaces": {"TiN(100)": {"cell": "1.16 nm², 104 atoms before the gas, 3×3 k-points and 510 eV", "doubts": ["Some of these results are doubtful; see the notes after them."], "whole_molecule": {"shortest_distances_Å": {"its C to the face's Ti": 2.96}, "bader_charge_of_the_bound_molecule_e": -0.02, "binding_energy_eV": {"r²SCAN+rVV10": -0.78, "rev-vdW-DF2": -0.66, "optB88-vdW": -0.79, "spread": "0.13 eV (17%)"}, "vibrations": "calculated", "desorption": {"log10_prefactor_per_second_at_250_C": 16.0, "log10_rate_constant_per_second": {"r²SCAN+rVV10": [8.0, 9.5, 10.5], "rev-vdW-DF2": [9.4, 10.7, 11.5], "optB88-vdW": [7.8, 9.4, 10.5], "spread": [1.6, 1.3, 1.0]}}}, "fastest_reaction_by_r²SCAN+rVV10_at_250_C": {"equation": "InCp → In* + C₅H₅*", "doubts": ["Its top is the highest structure on the lowest way through all that DFT's search calculated, and may be no true saddle.", "Some of these results are doubtful; see the notes after them."], "sort": "scission of its In–C₅H₅ bond", "lengths_at_its_top_Å": {"In–C, parting": 3.72}, "bader_charge_of_the_gas's_atoms_at_its_end_e": -0.62, "barrier_eV": {"r²SCAN+rVV10": 0.29, "rev-vdW-DF2": 0.41, "optB88-vdW": 0.39, "spread": "0.12 eV (41%)"}, "top_eV": {"r²SCAN+rVV10": -0.49, "rev-vdW-DF2": -0.25, "optB88-vdW": -0.4, "spread": "0.24 eV (49%)"}, "reaction_energy_eV": {"r²SCAN+rVV10": -1.28, "rev-vdW-DF2": -0.99, "optB88-vdW": -1.15, "spread": "0.29 eV (23%)"}, "vibrations": "calculated", "log10_prefactor_per_second_at_250_C": 12.3, "notes_on_the_results": {"doubts": ["An approximate top stands in for its transition state, so its rate is rough. By r²SCAN+rVV10 at 250 °C its product mostly falls back, so its rate rests on the assumed further step, and would be higher if that is quicker."]}}, "log10_rate_of_the_fastest_reaction_per_site_per_second": {"r²SCAN+rVV10": [2.4, -0.4, -2.3], "rev-vdW-DF2": [-1.1, -3.2, -4.6], "optB88-vdW": [0.8, -1.7, -3.4], "spread": [3.5, 2.8, 2.3]}, "other_reactions": [{"equation": "InCp → C₅H₄In* + H*, by C–H scission, with the H going to the face's N", "r²SCAN+rVV10": {"top_eV": 0.37, "reaction_energy_eV": 0.18}, "notes_on_the_results": {"doubts": ["At 250 °C its product mostly falls back."]}}, {"equation": "InCp → C₅H₄In* + H*, by C–H scission, on the face's metal atoms", "r²SCAN+rVV10": {"top_eV": 0.74, "reaction_energy_eV": -0.07}}], "notes_on_the_results": {"doubts": ["The program warned of the electronic state or energy of the bound molecule (density in vacuum)."]}}}, "comparison": {"about": "These are calculated steps on ideal slabs, and no forecast of whether or where a film grows, even where the methods agree. A rule that we built on such steps called 22 of 50 published cases of selective deposition rightly (44%), where always saying “no selectivity” gets 25. What follows comes from the same states as the rates above. The precursor's uptake is how often an empty site gains it for at least a second. Where the bound molecule stays that long, every collision is assumed to count, less any that a calculated saddle before that state turns back. Otherwise it's the collisions times the chance of its likeliest reaction that leaves its central atom there. It has a range where a product can fall back or carry that atom off, or where the whole molecule, if it ignored its neighbours, would fill most sites but leaves within a second, as the further step that uses that state up takes a second or no time. Where r²SCAN+rVV10 has a by-product leave within that second, its calculated exit is the further step, and gives no range.", "log10_of_the_precursor's_uptake_on_TiN(100)_over_that_on_SiO₂": {"r²SCAN+rVV10": ["0.8 to 2.7", "-1.9 to 2.6", "-3.7 to 2.2"], "rev-vdW-DF2": ["-2.3 to 1.4", "-4.4 to 1.0", "-5.8 to 0.7"], "optB88-vdW": ["-2.9 to 0.3", "-4.9 to 0.3", "-6.3 to 0.1"], "spread": [3.7, 3.0, 2.6]}, "at_250_C": "By r²SCAN+rVV10, on TiN(100) the precursor is taken up by reacting (InCp → In* + C₅H₅*), at very roughly 10^0 s⁻¹, or at very roughly 10^4 s⁻¹ if that product, which can fall back, is used up at once. On TiN(100) the top is approximate, so the rate is rough. On SiO₂ the precursor is taken up by reacting (O–H* + InCp → O–In* + CpH), at about 10^1 s⁻¹. Its calculated uptake is left undecided between the two by all 3 methods."}, "run_times": {"about": "Measured hours of all the calculations that this pair draws on, most of which other records share. A card is a GPU.", "programs": ["dft", "dft", "PET-MAD-S 1.6.0", "simple-dftd3 1.7"], "r²SCAN+rVV10": {"core_hours": 410.15}, "rev-vdW-DF2": {"core_hours": 35.55}, "optB88-vdW": {"core_hours": 25.91}, "HSE06-D3(BJ)": {"core_hours": 5.73}, "ωB97M-V": {"core_hours": 14.93, "card_hours": 0.01}, "searches, and other runs": {"core_hours": 95.01, "card_hours": 0.04}}}